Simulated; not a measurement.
{"formula": "KNaSmTaO5", "space_group": "P4/nmm", "property": "point defect", "of": {"defect": "W on Ta's site"}, "method": {"name": "r²SCAN supercell at one k-point, searched from several starting structures in PBEsol, relaxed in VASP, given its energies by single points in our DFT code, corrected for its size, and set against HSE06's band edges", "program": "VASP 6.6.1 for the supercells' structures, with our DFT code for their energies, our DFT code for the band edges and the permittivity, and pydefect 0.10.1 for the correction", "known_error": "Twenty donors' levels were 0.15 eV from measured ones on average, but the seven deeper than 0.1 eV were 0.4 off and the worst 1.4; formation energies were 0.5 eV off for Schottky and Frenkel pairs, nearly all in halides, and a like calculation of neutral oxygen vacancies was 0.8 eV off. All those tests but the oxygen vacancies' had VASP's energies for the supercells, and not our DFT code's. The cells weren't relaxed again in our DFT code, which would usually change the energies only slightly. A capture's relaxation and emission peak are more sensitive to that."}, "notes": ["Charges from +1 to −3 were calculated, in a supercell of 72 atoms whose images lie 11.4 Å apart. There, at one mean-value k-point, away from Γ, VASP relaxed 21 defect structures with PBEsol, and then, with r²SCAN, the best at each charge that the defect held. A relaxation stops, often at its first step in the second functional, once it is predicted to gain under 4 meV more in the first or 8 meV in the second, and that gain is counted. One that runs out of steps may have up to 50 meV left. The size correction (after Kumagai and Oba) uses a static permittivity of 12.2 to 12.8 by axis.", "Spin–orbit coupling is left out, though it is strong in the 5d shell of W, so any level or spin that involves that shell is less sure.", "The remaining notes are on the crystal's structure and ground state.", "Sm is calculated as trivalent, with its 4f electrons held in the core, so their moment and levels are left out. Its PAW file is pslibrary's, regenerated with an added f projector that was set by agreement with VASP.", "Sm's empty 4f level may really lie below the conduction band, and narrow the gap.", "The gap in r²SCAN is usually too narrow, unless a real 4f level lies inside it.", "The ground state's values with spin–orbit coupling are our DFT code's without it, plus the changes that VASP finds in r²SCAN, since our DFT code can't add it with our PAW files that hold 4f electrons in the core."], "caution": "Some of these results are doubtful; see the notes after them.", "values": {"host_band_gap_eV": 5.08, "stable_charges": [1, 0, -1], "transition_levels": [{"charges": "+1/0", "above_valence_band_eV": 3.94, "below_conduction_band_eV": 1.13}, {"charges": "0/-1", "above_valence_band_eV": 4.96, "below_conduction_band_eV": 0.12}], "formation_energy_with_fermi_level_at_valence_band_top_eV": {"+1": -3.15, "0": 0.79, "-1": 5.75, "-2": 10.96}, "formation_energy_with_fermi_level_in_mid_gap_eV": -0.62, "growth_for_these_energies": {"favours_the_defect": "most", "chemical_potentials_from_elements_at_0_K_eV": {"W": 0.0, "Ta": -2.76}, "in_equilibrium_with": ["elemental W", "solid Na₃TaO₄ (structure by analogy)", "solid K₂Na₂Sm₄Ta₂O₁₃ from the Materials Project", "solid K₂WO₄ from the Materials Project", "solid Sm₃TaO₇ from the Materials Project"]}, "unpaired_electrons": {"+1": 0, "0": 1, "-1": null}, "capture_of_a_carrier": {"charge_before": 0, "captures": "hole", "zero_phonon_line_eV": 3.95, "relaxation_energy_eV": 1.27, "mean_phonon_energy_meV": 73, "huang_rhys_factor": null, "classical_barrier_to_nonradiative_capture_eV": null, "emission_peak_if_radiative_eV": 2.68, "emission_width_at_300_K_eV": 0.76}}, "structure": {"origin_choice": 2, "cell": {"a": 5.691, "c": 8.226}, "sites": [["K", "2a", 0.75, 0.25, 0], ["Na", "2c", 0.25, 0.25, 0.2411], ["Sm", "2b", 0.75, 0.25, 0.5], ["Ta", "2c", 0.25, 0.25, 0.7407], ["O", "2c", 0.25, 0.25, 0.9649], ["O", "8j", 0.0187, 0.0187, 0.6693]], "relaxed_in": "r²SCAN", "starting_structure": "a calculated one from the Materials Project"}, "ground_state": {"method": "r²SCAN", "program": "our DFT code", "energy_above_hull_meV_per_atom": 0, "magnetic_order_without_4f_moments": "none"}, "notes_on_the_results": {"notes": ["Aligned by the mean electrostatic potential, HSE06's valence-band top lies 0.71 eV below r²SCAN's, and its conduction-band bottom 0.31 eV above r²SCAN's, whose gap is 4.05 eV with the supercell's settings. These values leave out spin–orbit coupling, which hardly changes the ground state's gap. The 4f electrons of Sm are held in the core, so any band edge, level or trapping that they would bring is left out. Unless it is said below, a deep level stays put while those edges move, so its depth changes by that edge's shift.", "The formation energies and levels are from single points in our DFT code with r²SCAN, at the same k-point, on the structures that VASP relaxed: the perfect cell's and the defect's at charges of +1, 0, −1, −2 and −3. The elements' energies are our DFT code's too, as the chemical potentials are. The structures, the spins, the orbitals that decide which states count and the relaxation that follows a capture are VASP's. So are r²SCAN's own gap and band edges above, and the energy by which the perfect crystal traps a carrier, which therefore compares only roughly with the energies here. Our DFT code holds the 4f electrons of Sm in the core too, with an f projector that was set by agreement with VASP.", "At a charge of +1, it has 5 O at 1.79 to 1.89 Å, where Ta had 5 O at 1.84 to 1.95 Å. At a charge of 0, with one unpaired electron and 82% of the atoms' spin on one W, it has 5 O at 1.79 to 1.96 Å, where Ta had 5 O at 1.84 to 1.95 Å. At a charge of −1, with two unpaired electrons and 73% of the atoms' spin on one W, it has 5 O at 1.87 to 2.03 Å, where Ta had 5 O at 1.84 to 1.95 Å.", "At a charge of 0 the defect can capture a hole from the valence-band top, which frees 3.95 eV. The atoms then move, by 2.4 amu^½ Å in mass-weighted distance, and give 1.27 eV to phonons, so the emission peaks at 2.68 eV. Of that relaxation, 0.47 eV is the correction for the cell's size, mostly for the ions' polarisation beyond it. The motion and its forces are only those within the cell. By the forces that set off that motion, the phonons' mean energy is 73 meV. That makes the band 0.72 eV wide at half its height in the cold, and 0.76 eV at 300 K. The classical barrier to capture and the Huang–Rhys factor are too sensitive to the small forces that were left on the initial structure to be given. Any error in HSE06's gap passes into these energies. Stiff modes rule the phonons' mean energy, so a Huang–Rhys factor made from it would be a lower bound. This isn't the light of a transition within W's own d or f shells, which wasn't calculated. The hole is taken from its band's edge, though by this method it first traps itself in this crystal, by 0.81 eV, which would lower the zero-phonon line by as much. In our tests in GaN, this method's emission peaks were 0.15 to 0.9 eV too low.", "Where W has a partly filled d or f shell, its levels are less sure, since r²SCAN misplaces such a shell. The spin isn't settled, since with no unpaired electrons the charge of −1 lies only about 0.08 eV higher than with two.", "With the Fermi level at the valence-band top, the formation energy is 16.97 eV at a charge of −3. By these runs that charge is never stable, and in a larger cell the defect may not keep it.", "O₂ is taken as no richer than at 1000 K and 1 bar, and all else is at 0 K. With the Fermi level less than 3.15 eV above the valence-band top its energy is below zero, so it would form until it had pushed the Fermi level back.", "At a charge of −2, where it isn't stable, the last carriers may be the band's own, which only so small a cell holds near the defect. The level (0/−1) lies inside r²SCAN's own conduction band, and would leave the gap if it moved with that edge to HSE06's. Each charge's spin was chosen at a k-point that splits degenerate levels, and in PBEsol unless another came close there, so a higher one may be the true one. Only the nearest neighbours are listed, so longer bonds may be left out. In such a compound of Ta, HSE06's gap may be too wide as well as too narrow, and the levels' depths err with it. The edges' error also passes into the formation energies of charged states, and of those with a shallow or localised carrier."]}, "run_times": {"this_property": ["Our DFT code, r²SCAN single point (18 atoms, 36 k-points): 11 s on 4 vCPUs (Intel Xeon).", "Our DFT code, HSE06 single point (18 atoms, 32 k-points): 41 s on 16 vCPUs (Intel Xeon).", "Our DFT code, r²SCAN single point with band energies (18 atoms, 64 k-points, bands at 4 k-points): 17 s on 4 vCPUs (Intel Xeon).", "Our DFT code, r²SCAN DFPT Γ-point phonons, permittivity and Born charges with their ground state (18 atoms, 36 k-points): 3.5 min on 16 vCPUs (AMD EPYC).", "pydefect, finite-size charge corrections, 25 runs: 2 to 3 s each on 4 vCPUs (Intel Xeon), summing to 56 s.", "Our DFT code, r²SCAN single point, 6 runs (72 atoms, 1 k-point): from 6 s (charged cell) to 13 s (spin-polarised, charged cell) on 16 vCPUs (Intel Xeon), summing to 59 s.", "Its runs, timed or not, include those on the perfect crystal, and any on an element, but not those behind its hull of competing phases."]}}